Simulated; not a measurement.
{"formula": "Ac2O2Se", "space_group": "P-3m1", "property": "spin–orbit splittings at the band edges", "method": {"name": "r²SCAN with spin–orbit coupling", "program": "dft", "known_error": "In our tests on 11 semiconductors with no atom heavier than tellurium, r²SCAN's split-off energies were typically 5% under the measured ones (in Carrier and Wei, arXiv:cond-mat/0403409), while its gaps are usually too narrow, and its spin splittings have had only one test against measurement (Sakano et al., arXiv:1205.3005)."}, "notes": ["The bands, and so the gap, were made self-consistent with spin–orbit coupling, with no atom moved.", "The crystal has an inversion, which with time reversal keeps every level twofold, so no band's spins are split.", "The remaining notes are on the crystal's structure and ground state.", "The gap in r²SCAN is typically 20 to 30% too narrow, by our tests.", "With spin–orbit coupling a gap in r²SCAN is usually too narrow, so it needn't be nearer the real one than the gap without."], "caution": "The crystal's structure or ground state is in some doubt; see the notes after the results.", "values": {"r²SCAN_gap_without_the_coupling_eV": 2.76, "r²SCAN_gap_with_the_coupling_eV": 2.6, "valence_top_at": "A", "conduction_bottom_at": "Γ", "valence_spin_splitting_meV": 0, "valence_spin_splitting_coefficient_α_eV_Å": 0, "conduction_spin_splitting_meV": 0, "conduction_spin_splitting_coefficient_α_eV_Å": 0}, "structure": {"cell": {"a": 4.244, "c": 7.423}, "sites": [["Ac", "2d", "1/3", "2/3", 0.2869], ["O", "2d", "1/3", "2/3", 0.6232], ["Se", "1a", 0, 0, 0]], "relaxed_in": "r²SCAN", "starting_structure": "a guess, made by putting other elements into another crystal's structure, and relaxing or resizing it with learned potentials"}, "ground_state": {"method": "r²SCAN", "program": "dft", "energy_above_hull_meV_per_atom": 8, "magnetic_order": "none"}, "notes_on_the_results": {"notes": ["Without the coupling, neither edge is a threefold level that lies clear of the other bands, so no split-off energy is given.", "The remaining notes are on the crystal's structure and ground state.", "The crystal lies 8 meV per atom above another structure of this formula, one from our own calculations in space group I4/mmm."]}, "run_times": {"this_property": ["r²SCAN+SOC single point with band energies (5 atoms, 81 k-points, with a search for the band edges over many further k-points): 23 s on 16 vCPUs (AMD EPYC)."]}}